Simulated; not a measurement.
{"formula": "La4BiSe3", "space_group": "I4/mmm", "property": "orbital make-up of the electronic states", "method": {"name": "r²SCAN+rVV10, with Löwdin's projections of the states", "program": "our DFT code", "known_error": "In our tests on 61 crystals, our DFT code and VASP agreed within 0.05 eV on a centre and 1 point on a share nine times in ten, but another choice of orbitals often changes a share by 10 to 60% of itself, and typically moves a centre by 0.1 eV, or by 0.3 for an early metal's d and 0.7 for a metal's p."}, "notes": ["Our DFT code projects the states on free atoms' orbitals, made orthogonal by Löwdin's method, and our own script averages over energy, so counts and shares are approximate.", "A shell's centre is the mean energy of the middle 80% of its filled states, over all its element's atoms, and its marks are the means around their 10% and 90% points. Its count includes its share of the bonds, so a formally empty shell has one too.", "Energies are from the Fermi level, and states are counted down to −12 eV, or −17 for La 5d, Bi 6s, Bi 6p and Se 4p. A shell may have gaps between its marks, so its centre is a mean and needn't be a level. Weight in a distant band can pull a mark far out, and the centre too.", "Densities of states are of both spins, and are converged to about 5%, except beside narrow peaks and in dips. Those at the Fermi level are averaged over about 0.1 eV, so beside a steep edge they take in its tail.", "The rest of the states lies in shells that aren't named, such as most elements' outer s, or in no orbital, as between the atoms. Most metals' empty p shells aren't projected on, so their neighbours' counts and shares take in part of that weight.", "The d shell of La is wide enough to take in part of the neighbours' states, so its weight in the filled states and at the Fermi level can be too high.", "The f shell of La is empty in the free atom, so its count is mixed in from other states, and its weight in the filled states and at the Fermi level depends much on the projection.", "These states are calculated without spin–orbit coupling, which would split Bi 6p and Se 4p."], "caution": "The crystal's structure or ground state is in some doubt; see the notes after the results.", "structure": {"cell": {"a": 6.245, "c": 12.43}, "sites": [["La", "4c", 0, 0.5, 0], ["La", "4e", 0, 0, 0.2581], ["Bi", "2a", 0, 0, 0], ["Se", "2b", 0, 0, 0.5], ["Se", "4d", 0, 0.5, 0.25]], "relaxed_in": "r²SCAN+rVV10", "starting_structure": "a calculated one from the Alexandria database"}, "values": {"filled_shells": {"La 5d": {"electrons_per_atom": 2.1, "centre_eV": null, "lower_mark_eV": null, "upper_mark_eV": -0.3}, "La 4f": {"electrons_per_atom": 0.2, "centre_eV": -2.13, "lower_mark_eV": -4.5, "upper_mark_eV": -0.1}, "Bi 6s": {"electrons_per_atom": 1.5, "centre_eV": -11.14, "lower_mark_eV": -11.5, "upper_mark_eV": -10.8}, "Bi 6p": {"electrons_per_atom": 3.6, "centre_eV": -2.64, "lower_mark_eV": -3.7, "upper_mark_eV": -1.9}, "Se 4p": {"electrons_per_atom": 4.5, "centre_eV": -4.35, "lower_mark_eV": -5.1, "upper_mark_eV": -3.7}}, "states_at_the_fermi_level_per_eV_per_atom": 0.56, "mean_states_per_eV_per_atom_in_ranges_from_the_fermi_level": {"−1.5 to 0 eV": 0.25, "−0.3 to 0 eV": 0.46, "0 to 0.3 eV": 0.65, "0 to 1.5 eV": 1.91}, "shares_at_the_fermi_level_percent": {"La 5d": 71, "La 4f": 17, "Se 4p": 4, "Bi 6p": 3, "the rest": 5}, "states_at_the_fermi_level_per_eV_per_atom_of_its_element": {"La 5d": 0.79, "La 4f": 0.19, "Bi 6s": 0.005, "Bi 6p": 0.13, "Se 4p": 0.058}}, "ground_state": {"method": "r²SCAN+rVV10", "program": "our DFT code", "energy_above_hull_meV_per_atom": 44, "magnetic_order": "none"}, "notes_on_the_results": {"notes": ["Part of La 5d lies far down, among the s bands, which pull its lower mark down to −8.7 eV, and can pull its centre too, which comes out at −3.10 eV, so neither is given as a value.", "Within 1.5 eV of the Fermi level the density of states, per eV and atom and averaged over about 0.1 eV, is highest (9.75) at the upper end of that range. Within 1.5 eV of the Fermi level it is lowest (0.012) at the lower end of that range.", "The remaining notes are on the crystal's structure and ground state.", "Another structure of this formula, one from Alexandria in space group Pmmm, lies 8 meV per atom below the crystal."]}, "run_times": {"this_property": ["Our DFT code, r²SCAN+rVV10 single point with density of states (8 atoms, 7×7×7 k-mesh, 12×12×12 k-mesh for the density of states): 27 s on 16 vCPUs (Intel Xeon)."]}}